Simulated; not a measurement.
{"formula": "BaSrPdO3", "space_group": "Imm2", "property": "refractive index and optical absorption", "method": {"name": "r²SCAN by independent particles, moved to HSE06's gap, without excitons, local fields, phonons or spin–orbit coupling", "program": "dft", "known_error": "In our tests on 54 crystals with direct gaps over 1.2 eV, it missed the refractive index measured below the gap by 3% on average, while Abbe numbers were about a quarter too high, and absorption near the edge was often only half the measured."}, "notes": ["The onsets share the error of HSE06's gap. We have no test on such crystals, and in our tests on nine compounds of Pd, Pt or Ir without moments, none an oxide, fluoride or chloride, HSE06 missed the measured gap by 0.3 eV on average, either way.", "Coordinates of k are in the reciprocal axes of the conventional cell."], "caution": "Some of these results are doubtful; see the notes after them.", "structure": {"cell": {"a": 3.7, "b": 4.05, "c": 13.061}, "sites": [["Ba", "2a", 0, 0, 0], ["Sr", "2a", 0, 0, 0.2926], ["Pd", "2a", 0, 0, 0.6457], ["O", "2a", 0, 0, 0.486], ["O", "2a", 0, 0, 0.8016], ["O", "2b", 0, 0.5, 0.6596]], "relaxed_in": "r²SCAN", "starting_structure": "a calculated one, made by putting other elements into a structure from the Materials Project or the Crystallography Open Database and relaxing it with the learned potential PET-OMat"}, "values": {"refractive_index_at_long_wavelengths": 2.19, "electronic_permittivity": 4.8, "refractive_index_at_589_nm": 2.31, "refractive_index_at_589_nm_by_polarisation": {"along a": 2.1, "along b": 2.45, "along c": 2.36}, "birefringence_at_long_wavelengths": 0.238, "birefringence_at_589_nm": 0.343, "abbe_number": null, "onset_of_direct_absorption_at_1_per_μm_eV": 2.67, "onset_above_band_gap_eV": 0.63, "onset_of_direct_absorption_at_10_per_μm_eV": 3.53, "direct_absorption_at_589_nm_per_μm": 0, "efficiency_of_an_ideal_solar_cell_0.5_μm_thick_by_direct_absorption_percent": 7.4}, "ground_state": {"method": "r²SCAN", "program": "dft", "energy_above_hull_meV_per_atom": 15, "magnetic_order": "none"}, "notes_on_the_results": {"notes": ["Every transition is moved up by 1.33 eV, which makes the least direct gap 2.28 eV, as in HSE06. The band gap in HSE06 is 2.04 eV, and without phonons nothing is absorbed between the two.", "The transition across r²SCAN's least direct gap, at the zone-boundary point k = (0, 0, 1), is forbidden or nearly so: its Kane energy 2|p|²/m is under 0.01 eV. The first transition at that point whose mean Kane energy is 1 eV or more lies 2.41 eV higher.", "Direct absorption that is under 1 per μm, but can still matter in a thick piece, begins at the least direct gap of 2.28 eV.", "Some polarisation reaches 1 per μm at 2.56 eV, and at 3.49 eV all of them do, a spread of 0.93 eV. By axis, it is first reached at 3.49 eV along a, 2.56 eV along b and 3.01 eV along c.", "Up to 9 eV, the mean ε₂, smoothed by 0.1 eV, has peaks of 3.9 at 4.7 eV and 6.8 at 6.7 eV.", "The mean index rises by 0.1344 from 656 to 486 nm, for an Abbe number of 9.7, which doesn't count, since the crystal absorbs at or near those wavelengths.", "Sunlight (AM1.5G) offers 13.8 mA/cm² above the band gap of 2.04 eV, of which a film 500 nm thick on a mirror, with no reflection at its front, absorbs 4.7 by direct transitions. With only the radiative loss of a perfect absorber with that gap, a film's efficiency would be 7.4%. That is as uncertain as the absorption near the edge.", "The shift exceeds the gap that it corrects, so the strength of the absorption near the edge is uncertain.", "The remaining notes are on the crystal's structure and ground state.", "In our tests on compounds of Rh, Ir, Pd, Pt or Au with oxygen or a halogen, so narrow a gap in r²SCAN was typically 45 to 65% narrower than HSE06's, which may itself be too wide."]}, "run_times": {"this_property": ["HSE06 single point with band energies (6 atoms, 196 k-points, bands at 4 k-points): 19 s on 16 vCPUs (AMD EPYC).", "r²SCAN single point with independent-particle optics (6 atoms, 336 k-points, 84-point k-mesh for the optics, 64 bands, k·p interpolation between the k-points): 34 s on 4 vCPUs (AMD EPYC).", "r²SCAN single point with independent-particle optics (6 atoms, 336 k-points, 1 k-point for the optics, 24 empty bands): 17 s on 4 vCPUs (AMD EPYC).", "Together these used 8.5 vCPU-minutes."]}}